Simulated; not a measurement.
{"material": "amorphous Tb₀.₆Si₀.₄O₁.₇ on GaN", "family": "amorphous insulators on GaN and silicon carbide", "design": {"channel": "GaN", "host": "Tb", "guest": "Si", "share": 0.4, "nitrogen": 0}, "what": "one periodic stack of amorphous Tb₀.₆Si₀.₄O₁.₇ and GaN(0001), with two interfaces", "formula": "Ga120Tb24H18N120O77Si16", "method": "Quenched from the melt with the learned potential PET-MAD, and partly relaxed in r²SCAN (our DFT code) with the channel's inner planes held. The barriers use this stack's line-up, HSE06 edges for the channel, and dielectric-dependent PBE0 edges for the vibrating glass. The channel is two mirrored halves, whose backs are capped with hydrogen and face each other across a gap.", "check_against_measurements": {"summary": "Barriers for holes were compared with 18 photoemission values from three groups, mostly of simple oxides on GaN. A change of insulator within one group's values was 0.63 eV off, against 1.03 eV for predicting no change, but among the metal oxides alone it was hardly better than predicting no change. Barriers for electrons failed the same check (1.6 eV off, no better than no change), and oxynitrides, the interface's own dipole and the other properties are unchecked.", "properties": {"barrier for holes": {"bar": "missed, with an error in a change of 0.63 eV, where 0.5 was allowed and predicting no change gives 1.03", "least_change_taken_as_resolved": "0.65 eV"}}, "failed": {"barrier for electrons": "an error in a change of 1.63 eV, against a bar of 0.50 and 1.60 for predicting no change"}}, "known_limit": "Against 12 measured cases on GaN and SiC, ten of this method's conduction edges were within about 0.8 eV, as often high as low. MgO's was about 3 eV too low, and that of an oxide of Al and Ti 1.5 eV too high. So a change in the barrier for electrons between insulators was no better than predicting none. Where our DFT code holds a lanthanide's 4f shell in the core, it uses pslibrary's PAW files with an added f projector. That projector was set by agreement with VASP, so a repeat in VASP isn't wholly independent.", "caveats": ["The learned potential treated Tb as Y. DFT has Tb with its 4f shell in the core, so the edges leave out any 4f levels.", "By our own rule, a cell is partly crystallised if its cations' strongest Bragg peak is over half a perfect crystal's. Glassy ones have 0.15 to 0.4 of it, and some lie between.", "The hybrid's gaps of these glasses can miss those of real films by about 2 eV either way. Silica's is 9.9 eV against a measured 8.9 (Afanas'ev and Stesmans, 2000), and MgO's barriers on GaN are 2.3 eV for holes and 0.1 for electrons, against a measured 1.2 and 2.8 (Supardan and colleagues, 2019)."], "quench_ps": 13.8, "partly_crystallised": false, "strongest_bragg_peak_of_the_cations": 0.207, "barriers_ev": {"electrons": 2.239, "holes": 1.221}, "r2scan_gap_at_one_k_point_ev": 2.357, "largest_force_left_ev_angstrom": 0.357, "structure_from_learned_potential": {"lattice_angstrom": [[9.567, 5.524, 0.0], [-9.567, 5.524, 0.0], [0.0, 0.0, 46.659]], "sites_fractional": [["Ga", 0.9983, 0.4964, 0.5985], ["Ga", 0.1605, 0.8304, 0.5996], ["Ga", 0.9963, 0.9977, 0.6031], ["Ga", 0.1635, 0.331, 0.6006], ["Ga", 0.3277, 0.6613, 0.6024], ["Ga", 0.33, 0.1615, 0.6002], ["Ga", 0.4991, 0.4969, 0.6019], ["Ga", 0.6626, 0.828, 0.6036], ["Ga", 0.4922, 0.9957, 0.5996], ["Ga", 0.6613, 0.3289, 0.6029], ["Ga", 0.8275, 0.6635, 0.5992], ["Ga", 0.8312, 0.1639, 0.6037], ["N", 0.1653, 0.6646, 0.5873], ["N", 0.3285, 0.9969, 0.5857], ["N", 0.1635, 0.1641, 0.5885], ["N", 0.3309, 0.4977, 0.588], ["N", 0.4947, 0.8276, 0.589], ["N", 0.4963, 0.3291, 0.5876], ["N", 0.6608, 0.6642, 0.5871], ["N", 0.8286, 0.9964, 0.5888], ["N", 0.6639, 0.1629, 0.5887], ["N", 0.8298, 0.4946, 0.5876], ["N", 0.9952, 0.8326, 0.5872], ["N", 0.9957, 0.3279, 0.5872], ["Ga", 0.1674, 0.667, 0.5453], ["Ga", 0.333, 0.9999, 0.5448], ["Ga", 0.166, 0.1659, 0.546], ["Ga", 0.3335, 0.5, 0.546], ["Ga", 0.4997, 0.832, 0.5463], ["Ga", 0.5, 0.3331, 0.5459], ["Ga", 0.6655, 0.6668, 0.5457], ["Ga", 0.8325, 0.9994, 0.5467], ["Ga", 0.6672, 0.1669, 0.5464], ["Ga", 0.8323, 0.499, 0.5455], ["Ga", 0.9995, 0.8339, 0.5456], ["Ga", 0.9989, 0.3316, 0.5454], ["N", 0.0, 0.5, 0.532], ["N", 0.1667, 0.8333, 0.532], ["N", 0.0, 0.0, 0.532], ["N", 0.1667, 0.3333, 0.532], ["N", 0.3333, 0.6667, 0.532], ["N", 0.3333, 0.1667, 0.532], ["N", 0.5, 0.5, 0.532], ["N", 0.6667, 0.8333, 0.532], ["N", 0.5, 0.0, 0.532], ["N", 0.6667, 0.3333, 0.532], ["N", 0.8333, 0.6667, 0.532], ["N", 0.8333, 0.1667, 0.532], ["Ga", 0.0, 0.5, 0.49], ["Ga", 0.1667, 0.8333, 0.49], ["Ga", 0.0, 0.0, 0.49], ["Ga", 0.1667, 0.3333, 0.49], ["Ga", 0.3333, 0.6667, 0.49], ["Ga", 0.3333, 0.1667, 0.49], ["Ga", 0.5, 0.5, 0.49], ["Ga", 0.6667, 0.8333, 0.49], ["Ga", 0.5, 0.0, 0.49], ["Ga", 0.6667, 0.3333, 0.49], ["Ga", 0.8333, 0.6667, 0.49], ["Ga", 0.8333, 0.1667, 0.49], ["N", 0.1667, 0.6667, 0.4763], ["N", 0.3333, 1.0, 0.4763], ["N", 0.1667, 0.1667, 0.4763], ["N", 0.3333, 0.5, 0.4763], ["N", 0.5, 0.8333, 0.4763], ["N", 0.5, 0.3333, 0.4763], ["N", 0.6667, 0.6667, 0.4763], ["N", 0.8333, 1.0, 0.4763], ["N", 0.6667, 0.1667, 0.4763], ["N", 0.8333, 0.5, 0.4763], ["N", 0.0, 0.8333, 0.4763], ["N", 1.0, 0.3333, 0.4763], ["Ga", 0.1667, 0.6667, 0.4343], ["Ga", 0.3333, 1.0, 0.4343], ["Ga", 0.1667, 0.1667, 0.4343], ["Ga", 0.3333, 0.5, 0.4343], ["Ga", 0.5, 0.8333, 0.4343], ["Ga", 0.5, 0.3333, 0.4343], ["Ga", 0.6667, 0.6667, 0.4343], ["Ga", 0.8333, 1.0, 0.4343], ["Ga", 0.6667, 0.1667, 0.4343], ["Ga", 0.8333, 0.5, 0.4343], ["Ga", 0.0, 0.8333, 0.4343], ["Ga", 1.0, 0.3333, 0.4343], ["N", 0.0, 0.5, 0.4206], ["N", 0.1667, 0.8333, 0.4206], ["N", 0.0, 0.0, 0.4206], ["N", 0.1667, 0.3333, 0.4206], ["N", 0.3333, 0.6667, 0.4206], ["N", 0.3333, 0.1667, 0.4206], ["N", 0.5, 0.5, 0.4206], ["N", 0.6667, 0.8333, 0.4206], ["N", 0.5, 0.0, 0.4206], ["N", 0.6667, 0.3333, 0.4206], ["N", 0.8333, 0.6667, 0.4206], ["N", 0.8333, 0.1667, 0.4206], ["Ga", 0.0, 0.5, 0.3787], ["Ga", 0.1667, 0.8333, 0.3787], ["Ga", 0.0, 0.0, 0.3787], ["Ga", 0.1667, 0.3333, 0.3787], ["Ga", 0.3333, 0.6667, 0.3787], ["Ga", 0.3333, 0.1667, 0.3787], ["Ga", 0.5, 0.5, 0.3787], ["Ga", 0.6667, 0.8333, 0.3787], ["Ga", 0.5, 0.0, 0.3787], ["Ga", 0.6667, 0.3333, 0.3787], ["Ga", 0.8333, 0.6667, 0.3787], ["Ga", 0.8333, 0.1667, 0.3787], ["N", 0.1667, 0.6667, 0.365], ["N", 0.3333, 1.0, 0.365], ["N", 0.1667, 0.1667, 0.365], ["N", 0.3333, 0.5, 0.365], ["N", 0.5, 0.8333, 0.365], ["N", 0.5, 0.3333, 0.365], ["N", 0.6667, 0.6667, 0.365], ["N", 0.8333, 1.0, 0.365], ["N", 0.6667, 0.1667, 0.365], ["N", 0.8333, 0.5, 0.365], ["N", 0.0, 0.8333, 0.365], ["N", 1.0, 0.3333, 0.365], ["H", 0.3333, 1.0, 0.3431], ["H", 0.1667, 0.1667, 0.3431], ["H", 0.3333, 0.5, 0.3431], ["H", 0.5, 0.8333, 0.3431], ["H", 0.6667, 0.6667, 0.3431], ["H", 0.6667, 0.1667, 0.3431], ["H", 0.8333, 0.5, 0.3431], ["H", 0.0, 0.8333, 0.3431], ["H", 1.0, 0.3333, 0.3431], ["Ga", 0.9991, 0.5063, 0.9977], ["Ga", 0.1772, 0.834, 0.9999], ["Ga", 0.9981, 0.0007, 0.0006], ["Ga", 0.1668, 0.3312, 0.0049], ["Ga", 0.3295, 0.6598, 0.998], ["Ga", 0.3307, 0.1594, 0.0014], ["Ga", 0.499, 0.4989, 0.0019], ["Ga", 0.6691, 0.8372, 0.9993], ["Ga", 0.5053, 0.003, 0.0018], ["Ga", 0.6699, 0.3312, 0.9975], ["Ga", 0.8368, 0.6673, 0.9983], ["Ga", 0.8354, 0.1707, 0.0031], ["N", 0.1674, 0.6637, 0.0131], ["N", 0.3361, 0.9988, 0.0158], ["N", 0.1656, 0.1616, 0.0152], ["N", 0.3354, 0.5017, 0.0155], ["N", 0.4969, 0.8282, 0.0121], ["N", 0.4997, 0.3299, 0.0125], ["N", 0.6699, 0.6688, 0.0123], ["N", 0.8342, 0.0012, 0.0154], ["N", 0.6695, 0.1695, 0.0151], ["N", 0.834, 0.5019, 0.0134], ["N", 0.0056, 0.8346, 0.0116], ["N", 0.0022, 0.3413, 0.0137], ["Ga", 0.1667, 0.6657, 0.0551], ["Ga", 0.3333, 0.9995, 0.0565], ["Ga", 0.1666, 0.165, 0.0566], ["Ga", 0.3344, 0.5017, 0.0565], ["Ga", 0.4991, 0.8319, 0.0549], ["Ga", 0.5006, 0.3324, 0.0551], ["Ga", 0.6682, 0.6676, 0.0551], ["Ga", 0.8334, 0.9999, 0.0563], ["Ga", 0.6668, 0.1676, 0.0562], ["Ga", 0.8337, 0.5002, 0.0549], ["Ga", 0.001, 0.8332, 0.0548], ["Ga", 0.9998, 0.3355, 0.0559], ["N", 0.0, 0.5, 0.0694], ["N", 0.1667, 0.8333, 0.0694], ["N", 0.0, 0.0, 0.0694], ["N", 0.1667, 0.3333, 0.0694], ["N", 0.3333, 0.6667, 0.0694], ["N", 0.3333, 0.1667, 0.0694], ["N", 0.5, 0.5, 0.0694], ["N", 0.6667, 0.8333, 0.0694], ["N", 0.5, 0.0, 0.0694], ["N", 0.6667, 0.3333, 0.0694], ["N", 0.8333, 0.6667, 0.0694], ["N", 0.8333, 0.1667, 0.0694], ["Ga", 0.0, 0.5, 0.1113], ["Ga", 0.1667, 0.8333, 0.1113], ["Ga", 0.0, 0.0, 0.1113], ["Ga", 0.1667, 0.3333, 0.1113], ["Ga", 0.3333, 0.6667, 0.1113], ["Ga", 0.3333, 0.1667, 0.1113], ["Ga", 0.5, 0.5, 0.1113], ["Ga", 0.6667, 0.8333, 0.1113], ["Ga", 0.5, 0.0, 0.1113], ["Ga", 0.6667, 0.3333, 0.1113], ["Ga", 0.8333, 0.6667, 0.1113], ["Ga", 0.8333, 0.1667, 0.1113], ["N", 0.1667, 0.6667, 0.125], ["N", 0.3333, 1.0, 0.125], ["N", 0.1667, 0.1667, 0.125], ["N", 0.3333, 0.5, 0.125], ["N", 0.5, 0.8333, 0.125], ["N", 0.5, 0.3333, 0.125], ["N", 0.6667, 0.6667, 0.125], ["N", 0.8333, 1.0, 0.125], ["N", 0.6667, 0.1667, 0.125], ["N", 0.8333, 0.5, 0.125], ["N", 0.0, 0.8333, 0.125], ["N", 1.0, 0.3333, 0.125], ["Ga", 0.1667, 0.6667, 0.167], ["Ga", 0.3333, 1.0, 0.167], ["Ga", 0.1667, 0.1667, 0.167], ["Ga", 0.3333, 0.5, 0.167], ["Ga", 0.5, 0.8333, 0.167], ["Ga", 0.5, 0.3333, 0.167], ["Ga", 0.6667, 0.6667, 0.167], ["Ga", 0.8333, 1.0, 0.167], ["Ga", 0.6667, 0.1667, 0.167], ["Ga", 0.8333, 0.5, 0.167], ["Ga", 0.0, 0.8333, 0.167], ["Ga", 1.0, 0.3333, 0.167], ["N", 0.0, 0.5, 0.1807], ["N", 0.1667, 0.8333, 0.1807], ["N", 0.0, 0.0, 0.1807], ["N", 0.1667, 0.3333, 0.1807], ["N", 0.3333, 0.6667, 0.1807], ["N", 0.3333, 0.1667, 0.1807], ["N", 0.5, 0.5, 0.1807], ["N", 0.6667, 0.8333, 0.1807], ["N", 0.5, 0.0, 0.1807], ["N", 0.6667, 0.3333, 0.1807], ["N", 0.8333, 0.6667, 0.1807], ["N", 0.8333, 0.1667, 0.1807], ["Ga", 0.0, 0.5, 0.2227], ["Ga", 0.1667, 0.8333, 0.2227], ["Ga", 0.0, 0.0, 0.2227], ["Ga", 0.1667, 0.3333, 0.2227], ["Ga", 0.3333, 0.6667, 0.2227], ["Ga", 0.3333, 0.1667, 0.2227], ["Ga", 0.5, 0.5, 0.2227], ["Ga", 0.6667, 0.8333, 0.2227], ["Ga", 0.5, 0.0, 0.2227], ["Ga", 0.6667, 0.3333, 0.2227], ["Ga", 0.8333, 0.6667, 0.2227], ["Ga", 0.8333, 0.1667, 0.2227], ["N", 0.1667, 0.6667, 0.2364], ["N", 0.3333, 1.0, 0.2364], ["N", 0.1667, 0.1667, 0.2364], ["N", 0.3333, 0.5, 0.2364], ["N", 0.5, 0.8333, 0.2364], ["N", 0.5, 0.3333, 0.2364], ["N", 0.6667, 0.6667, 0.2364], ["N", 0.8333, 1.0, 0.2364], ["N", 0.6667, 0.1667, 0.2364], ["N", 0.8333, 0.5, 0.2364], ["N", 0.0, 0.8333, 0.2364], ["N", 1.0, 0.3333, 0.2364], ["H", 0.3333, 1.0, 0.2582], ["H", 0.1667, 0.1667, 0.2582], ["H", 0.3333, 0.5, 0.2582], ["H", 0.5, 0.8333, 0.2582], ["H", 0.6667, 0.6667, 0.2582], ["H", 0.6667, 0.1667, 0.2582], ["H", 0.8333, 0.5, 0.2582], ["H", 0.0, 0.8333, 0.2582], ["H", 1.0, 0.3333, 0.2582], ["O", 0.6499, 0.8181, 0.6434], ["Tb", 0.3575, 0.869, 0.7179], ["O", 0.9856, 0.2941, 0.8197], ["O", 0.0204, 0.4996, 0.6394], ["O", 0.4489, 0.7354, 0.9051], ["O", 0.2582, 0.9502, 0.831], ["O", 0.3475, 0.388, 0.778], ["Si", 0.8324, 0.0268, 0.9499], ["O", 0.6688, 0.6928, 0.6986], ["Tb", 0.4792, 0.6291, 0.6724], ["O", 0.8932, 0.8721, 0.7335], ["O", 0.6982, 0.8851, 0.9613], ["Si", 0.492, 0.646, 0.8835], ["O", 0.8107, 0.0008, 0.6915], ["O", 0.3727, 0.0021, 0.9156], ["O", 0.108, 0.4457, 0.6878], ["O", 0.2462, 0.603, 0.8114], ["Si", 0.3181, 0.4601, 0.9499], ["O", 0.257, 0.4908, 0.7375], ["Tb", 0.1426, 0.8857, 0.876], ["Tb", 0.0812, 0.93, 0.8053], ["O", 0.647, 0.1747, 0.9056], ["O", 0.0051, 0.1411, 0.755], ["Si", 0.3542, 0.9931, 0.9509], ["O", 0.7167, 0.0186, 0.7695], ["Tb", 0.1651, 0.1543, 0.9333], ["Tb", 0.6281, 0.4785, 0.932], ["O", 0.1449, 0.3443, 0.641], ["Tb", 0.2133, 0.6554, 0.9157], ["O", 0.0017, 0.5421, 0.9569], ["O", 0.8374, 0.0661, 0.8554], ["Si", 0.9879, 0.1724, 0.8394], ["O", 0.457, 0.2426, 0.7207], ["O", 0.1967, 0.3225, 0.9668], ["O", 0.8326, 0.7628, 0.7978], ["O", 0.4744, 0.8214, 0.754], ["O", 0.4578, 0.9834, 0.6394], ["O", 0.177, 0.6685, 0.7214], ["O", 0.6968, 0.4083, 0.7002], ["O", 0.8467, 0.1725, 0.9636], ["Tb", 0.6501, 0.9759, 0.8872], ["Tb", 0.7881, 0.6291, 0.7253], ["Si", 0.3128, 0.9799, 0.6516], ["O", 0.4643, 0.2714, 0.9207], ["O", 0.1867, 0.0924, 0.8928], ["O", 0.6281, 0.6635, 0.7579], ["Tb", 0.9, 0.2409, 0.7743], ["O", 0.0012, 0.0607, 0.8186], ["Si", 0.5614, 0.9197, 0.7822], ["O", 0.5721, 0.5382, 0.8085], ["O", 0.462, 0.1935, 0.8711], ["O", 0.2465, 0.8361, 0.9625], ["O", 0.8335, 0.1639, 0.6433], ["O", 0.9957, 0.0087, 0.6428], ["Si", 0.1287, 0.5053, 0.7234], ["Tb", 0.1359, 0.4777, 0.8526], ["O", 0.606, 0.124, 0.7031], ["O", 0.9704, 0.8366, 0.8493], ["Tb", 0.7957, 0.8608, 0.8368], ["Tb", 0.3392, 0.3175, 0.8759], ["O", 0.503, 0.8248, 0.6957], ["Si", 0.6102, 0.2573, 0.7178], ["O", 0.2956, 0.6193, 0.6442], ["O", 0.7416, 0.2957, 0.803], ["O", 0.5436, 0.5407, 0.8955], ["O", 0.1747, 0.8505, 0.6384], ["O", 0.287, 0.0911, 0.9626], ["O", 0.4705, 0.9848, 0.7945], ["Si", 0.9399, 0.6284, 0.937], ["O", 0.211, 0.7151, 0.8695], ["Tb", 0.6433, 0.0121, 0.6669], ["O", 0.4928, 0.4859, 0.6408], ["Tb", 0.2928, 0.3014, 0.7315], ["O", 0.8287, 0.5128, 0.9148], ["O", 0.6256, 0.7753, 0.867], ["O", 0.84, 0.0607, 0.9166], ["Tb", 0.6842, 0.8673, 0.7283], ["O", 0.3163, 0.9787, 0.6855], ["O", 0.6905, 0.2811, 0.7488], ["Si", 0.6968, 0.6311, 0.7852], ["O", 0.7481, 0.52, 0.7726], ["O", 0.051, 0.4533, 0.9004], ["O", 0.299, 0.5936, 0.9587], ["O", 0.3565, 0.5424, 0.8635], ["O", 0.1402, 0.0021, 0.76], ["Tb", 0.8493, 0.5093, 0.6627], ["O", 0.3785, 0.2876, 0.8298], ["Tb", 0.3614, 0.8089, 0.8333], ["Tb", 0.4907, 0.1379, 0.8282], ["O", 0.5265, 0.9929, 0.8544], ["O", 0.1194, 0.268, 0.8605], ["O", 0.9187, 0.687, 0.6906], ["O", 0.3784, 0.4159, 0.6928], ["O", 0.3318, 0.1336, 0.6405], ["Tb", 0.8483, 0.8192, 0.6676], ["O", 0.7004, 0.3559, 0.9597], ["O", 0.0659, 0.75, 0.9186], ["O", 0.2823, 0.3888, 0.9187], ["O", 0.1115, 0.1138, 0.7094], ["O", 0.4737, 0.4968, 0.962], ["Tb", 0.8521, 0.3258, 0.9269], ["O", 0.9754, 0.0233, 0.9609], ["O", 0.8446, 0.6684, 0.9581], ["O", 0.988, 0.4056, 0.7407], ["O", 0.506, 0.0449, 0.964], ["O", 0.5169, 0.2914, 0.787], ["Si", 0.0328, 0.0248, 0.7395], ["Tb", 0.0038, 0.1635, 0.6719], ["Si", 0.147, 0.4839, 0.6535], ["O", 0.5498, 0.8036, 0.8056], ["Si", 0.6809, 0.349, 0.7787], ["O", 0.8217, 0.6571, 0.6379], ["Tb", 0.4754, 0.3177, 0.6684], ["Si", 0.4945, 0.1632, 0.9029], ["O", 0.6588, 0.3391, 0.6421], ["Tb", 0.3779, 0.6052, 0.7777], ["Si", 0.4442, 0.3753, 0.8017]]}, "structure_after_r2scan": {"lattice_angstrom": [[9.567, 5.524, 0.0], [-9.567, 5.524, 0.0], [0.0, 0.0, 46.659]], "sites_fractional": [["Ga", 0.0018, 0.4982, 0.5983], ["Ga", 0.1642, 0.8324, 0.5998], ["Ga", 0.9996, 0.0001, 0.6032], ["Ga", 0.1667, 0.3329, 0.6003], ["Ga", 0.3314, 0.6634, 0.6023], ["Ga", 0.3332, 0.1634, 0.5999], ["Ga", 0.502, 0.4981, 0.6022], ["Ga", 0.6659, 0.8293, 0.6037], ["Ga", 0.4957, 0.9975, 0.5992], ["Ga", 0.6648, 0.3307, 0.6027], ["Ga", 0.8309, 0.6652, 0.5996], ["Ga", 0.8347, 0.166, 0.6036], ["N", 0.1686, 0.6667, 0.5873], ["N", 0.3313, 0.9983, 0.5856], ["N", 0.1666, 0.1663, 0.5883], ["N", 0.334, 0.4995, 0.588], ["N", 0.4979, 0.8291, 0.5888], ["N", 0.4995, 0.3309, 0.5876], ["N", 0.6641, 0.6654, 0.5872], ["N", 0.8316, 0.9978, 0.5888], ["N", 0.6669, 0.1648, 0.5885], ["N", 0.8335, 0.4969, 0.5875], ["N", 0.9989, 0.8347, 0.5874], ["N", 0.9988, 0.3298, 0.587], ["Ga", 0.1679, 0.6673, 0.5454], ["Ga", 0.3332, 0.0001, 0.5447], ["Ga", 0.1662, 0.1661, 0.546], ["Ga", 0.334, 0.5003, 0.546], ["Ga", 0.5002, 0.8322, 0.5463], ["Ga", 0.5004, 0.3335, 0.5459], ["Ga", 0.6658, 0.6669, 0.5459], ["Ga", 0.8328, 0.9995, 0.5468], ["Ga", 0.6676, 0.1672, 0.5463], ["Ga", 0.8327, 0.4992, 0.5456], ["Ga", 0.9998, 0.8343, 0.5457], ["Ga", 0.9991, 0.3317, 0.5454], ["N", 0.0, 0.5, 0.532], ["N", 0.1667, 0.8333, 0.532], ["N", 0.0, 0.0, 0.532], ["N", 0.1667, 0.3333, 0.532], ["N", 0.3333, 0.6667, 0.532], ["N", 0.3333, 0.1667, 0.532], ["N", 0.5, 0.5, 0.532], ["N", 0.6667, 0.8333, 0.532], ["N", 0.5, 0.0, 0.532], ["N", 0.6667, 0.3333, 0.532], ["N", 0.8333, 0.6667, 0.532], ["N", 0.8333, 0.1667, 0.532], ["Ga", 0.0, 0.5, 0.49], ["Ga", 0.1667, 0.8333, 0.49], ["Ga", 0.0, 0.0, 0.49], ["Ga", 0.1667, 0.3333, 0.49], ["Ga", 0.3333, 0.6667, 0.49], ["Ga", 0.3333, 0.1667, 0.49], ["Ga", 0.5, 0.5, 0.49], ["Ga", 0.6667, 0.8333, 0.49], ["Ga", 0.5, 0.0, 0.49], ["Ga", 0.6667, 0.3333, 0.49], ["Ga", 0.8333, 0.6667, 0.49], ["Ga", 0.8333, 0.1667, 0.49], ["N", 0.1667, 0.6667, 0.4763], ["N", 0.3333, 1.0, 0.4763], ["N", 0.1667, 0.1667, 0.4763], ["N", 0.3333, 0.5, 0.4763], ["N", 0.5, 0.8333, 0.4763], ["N", 0.5, 0.3333, 0.4763], ["N", 0.6667, 0.6667, 0.4763], ["N", 0.8333, 1.0, 0.4763], ["N", 0.6667, 0.1667, 0.4763], ["N", 0.8333, 0.5, 0.4763], ["N", 0.0, 0.8333, 0.4763], ["N", 1.0, 0.3333, 0.4763], ["Ga", 0.1667, 0.6667, 0.4343], ["Ga", 0.3333, 1.0, 0.4343], ["Ga", 0.1667, 0.1667, 0.4343], ["Ga", 0.3333, 0.5, 0.4343], ["Ga", 0.5, 0.8333, 0.4343], ["Ga", 0.5, 0.3333, 0.4343], ["Ga", 0.6667, 0.6667, 0.4343], ["Ga", 0.8333, 1.0, 0.4343], ["Ga", 0.6667, 0.1667, 0.4343], ["Ga", 0.8333, 0.5, 0.4343], ["Ga", 0.0, 0.8333, 0.4343], ["Ga", 1.0, 0.3333, 0.4343], ["N", 0.0, 0.5, 0.4206], ["N", 0.1667, 0.8333, 0.4206], ["N", 0.0, 0.0, 0.4206], ["N", 0.1667, 0.3333, 0.4206], ["N", 0.3333, 0.6667, 0.4206], ["N", 0.3333, 0.1667, 0.4206], ["N", 0.5, 0.5, 0.4206], ["N", 0.6667, 0.8333, 0.4206], ["N", 0.5, 0.0, 0.4206], ["N", 0.6667, 0.3333, 0.4206], ["N", 0.8333, 0.6667, 0.4206], ["N", 0.8333, 0.1667, 0.4206], ["Ga", 0.0, 0.5, 0.3787], ["Ga", 0.1667, 0.8333, 0.3787], ["Ga", 0.0, 0.0, 0.3787], ["Ga", 0.1667, 0.3333, 0.3787], ["Ga", 0.3333, 0.6667, 0.3787], ["Ga", 0.3333, 0.1667, 0.3787], ["Ga", 0.5, 0.5, 0.3787], ["Ga", 0.6667, 0.8333, 0.3787], ["Ga", 0.5, 0.0, 0.3787], ["Ga", 0.6667, 0.3333, 0.3787], ["Ga", 0.8333, 0.6667, 0.3787], ["Ga", 0.8333, 0.1667, 0.3787], ["N", 0.1667, 0.6667, 0.365], ["N", 0.3333, 1.0, 0.365], ["N", 0.1667, 0.1667, 0.365], ["N", 0.3333, 0.5, 0.365], ["N", 0.5, 0.8333, 0.365], ["N", 0.5, 0.3333, 0.365], ["N", 0.6667, 0.6667, 0.365], ["N", 0.8333, 1.0, 0.365], ["N", 0.6667, 0.1667, 0.365], ["N", 0.8333, 0.5, 0.365], ["N", 0.0, 0.8333, 0.365], ["N", 1.0, 0.3333, 0.365], ["H", 0.3333, 1.0, 0.3431], ["H", 0.1667, 0.1667, 0.3431], ["H", 0.3333, 0.5, 0.3431], ["H", 0.5, 0.8333, 0.3431], ["H", 0.6667, 0.6667, 0.3431], ["H", 0.6667, 0.1667, 0.3431], ["H", 0.8333, 0.5, 0.3431], ["H", 0.0, 0.8333, 0.3431], ["H", 1.0, 0.3333, 0.3431], ["Ga", 0.9997, 0.5092, 0.9982], ["Ga", 0.1778, 0.8378, 0.9994], ["Ga", 0.0039, 0.0067, 0.998], ["Ga", 0.1639, 0.3313, 0.0026], ["Ga", 0.3305, 0.6627, 0.9986], ["Ga", 0.3312, 0.1622, 0.0004], ["Ga", 0.4972, 0.4992, 0.0027], ["Ga", 0.6689, 0.8387, 0.9994], ["Ga", 0.5044, 0.0043, 0.001], ["Ga", 0.6682, 0.3334, 0.9986], ["Ga", 0.8371, 0.67, 0.9987], ["Ga", 0.834, 0.1716, 0.0035], ["N", 0.168, 0.6671, 0.0131], ["N", 0.3372, 0.0008, 0.0158], ["N", 0.1665, 0.1661, 0.0144], ["N", 0.332, 0.5007, 0.0151], ["N", 0.4982, 0.8308, 0.0123], ["N", 0.4995, 0.332, 0.0132], ["N", 0.6689, 0.67, 0.0123], ["N", 0.8367, 0.0025, 0.0146], ["N", 0.668, 0.1701, 0.0151], ["N", 0.8344, 0.5043, 0.0136], ["N", 0.0058, 0.838, 0.0112], ["N", 0.0013, 0.3426, 0.0134], ["Ga", 0.1668, 0.6664, 0.0551], ["Ga", 0.3335, 0.9999, 0.0563], ["Ga", 0.1664, 0.1655, 0.0558], ["Ga", 0.3331, 0.5007, 0.0563], ["Ga", 0.4993, 0.8327, 0.0549], ["Ga", 0.5001, 0.3321, 0.0553], ["Ga", 0.668, 0.6677, 0.0551], ["Ga", 0.8343, 1.0, 0.0559], ["Ga", 0.6662, 0.1674, 0.0562], ["Ga", 0.8336, 0.5005, 0.0551], ["Ga", 0.0014, 0.8347, 0.0544], ["Ga", 0.0004, 0.3358, 0.0557], ["N", 0.0, 0.5, 0.0694], ["N", 0.1667, 0.8333, 0.0694], ["N", 0.0, 0.0, 0.0694], ["N", 0.1667, 0.3333, 0.0694], ["N", 0.3333, 0.6667, 0.0694], ["N", 0.3333, 0.1667, 0.0694], ["N", 0.5, 0.5, 0.0694], ["N", 0.6667, 0.8333, 0.0694], ["N", 0.5, 0.0, 0.0694], ["N", 0.6667, 0.3333, 0.0694], ["N", 0.8333, 0.6667, 0.0694], ["N", 0.8333, 0.1667, 0.0694], ["Ga", 0.0, 0.5, 0.1113], ["Ga", 0.1667, 0.8333, 0.1113], ["Ga", 0.0, 0.0, 0.1113], ["Ga", 0.1667, 0.3333, 0.1113], ["Ga", 0.3333, 0.6667, 0.1113], ["Ga", 0.3333, 0.1667, 0.1113], ["Ga", 0.5, 0.5, 0.1113], ["Ga", 0.6667, 0.8333, 0.1113], ["Ga", 0.5, 0.0, 0.1113], ["Ga", 0.6667, 0.3333, 0.1113], ["Ga", 0.8333, 0.6667, 0.1113], ["Ga", 0.8333, 0.1667, 0.1113], ["N", 0.1667, 0.6667, 0.125], ["N", 0.3333, 1.0, 0.125], ["N", 0.1667, 0.1667, 0.125], ["N", 0.3333, 0.5, 0.125], ["N", 0.5, 0.8333, 0.125], ["N", 0.5, 0.3333, 0.125], ["N", 0.6667, 0.6667, 0.125], ["N", 0.8333, 1.0, 0.125], ["N", 0.6667, 0.1667, 0.125], ["N", 0.8333, 0.5, 0.125], ["N", 0.0, 0.8333, 0.125], ["N", 1.0, 0.3333, 0.125], ["Ga", 0.1667, 0.6667, 0.167], ["Ga", 0.3333, 1.0, 0.167], ["Ga", 0.1667, 0.1667, 0.167], ["Ga", 0.3333, 0.5, 0.167], ["Ga", 0.5, 0.8333, 0.167], ["Ga", 0.5, 0.3333, 0.167], ["Ga", 0.6667, 0.6667, 0.167], ["Ga", 0.8333, 1.0, 0.167], ["Ga", 0.6667, 0.1667, 0.167], ["Ga", 0.8333, 0.5, 0.167], ["Ga", 0.0, 0.8333, 0.167], ["Ga", 1.0, 0.3333, 0.167], ["N", 0.0, 0.5, 0.1807], ["N", 0.1667, 0.8333, 0.1807], ["N", 0.0, 0.0, 0.1807], ["N", 0.1667, 0.3333, 0.1807], ["N", 0.3333, 0.6667, 0.1807], ["N", 0.3333, 0.1667, 0.1807], ["N", 0.5, 0.5, 0.1807], ["N", 0.6667, 0.8333, 0.1807], ["N", 0.5, 0.0, 0.1807], ["N", 0.6667, 0.3333, 0.1807], ["N", 0.8333, 0.6667, 0.1807], ["N", 0.8333, 0.1667, 0.1807], ["Ga", 0.0, 0.5, 0.2227], ["Ga", 0.1667, 0.8333, 0.2227], ["Ga", 0.0, 0.0, 0.2227], ["Ga", 0.1667, 0.3333, 0.2227], ["Ga", 0.3333, 0.6667, 0.2227], ["Ga", 0.3333, 0.1667, 0.2227], ["Ga", 0.5, 0.5, 0.2227], ["Ga", 0.6667, 0.8333, 0.2227], ["Ga", 0.5, 0.0, 0.2227], ["Ga", 0.6667, 0.3333, 0.2227], ["Ga", 0.8333, 0.6667, 0.2227], ["Ga", 0.8333, 0.1667, 0.2227], ["N", 0.1667, 0.6667, 0.2364], ["N", 0.3333, 1.0, 0.2364], ["N", 0.1667, 0.1667, 0.2364], ["N", 0.3333, 0.5, 0.2364], ["N", 0.5, 0.8333, 0.2364], ["N", 0.5, 0.3333, 0.2364], ["N", 0.6667, 0.6667, 0.2364], ["N", 0.8333, 1.0, 0.2364], ["N", 0.6667, 0.1667, 0.2364], ["N", 0.8333, 0.5, 0.2364], ["N", 0.0, 0.8333, 0.2364], ["N", 1.0, 0.3333, 0.2364], ["H", 0.3333, 1.0, 0.2582], ["H", 0.1667, 0.1667, 0.2582], ["H", 0.3333, 0.5, 0.2582], ["H", 0.5, 0.8333, 0.2582], ["H", 0.6667, 0.6667, 0.2582], ["H", 0.6667, 0.1667, 0.2582], ["H", 0.8333, 0.5, 0.2582], ["H", 0.0, 0.8333, 0.2582], ["H", 1.0, 0.3333, 0.2582], ["O", 0.6549, 0.8206, 0.6434], ["Tb", 0.3662, 0.8758, 0.7186], ["O", 0.9845, 0.2994, 0.8224], ["O", 0.0278, 0.5028, 0.639], ["O", 0.4425, 0.7318, 0.904], ["O", 0.2562, 0.9485, 0.833], ["O", 0.3399, 0.3856, 0.7795], ["Si", 0.8282, 0.0271, 0.9506], ["O", 0.6762, 0.696, 0.6991], ["Tb", 0.4844, 0.6288, 0.6736], ["O", 0.9019, 0.8742, 0.7327], ["O", 0.6946, 0.8834, 0.9607], ["Si", 0.4889, 0.6433, 0.8828], ["O", 0.8182, 0.002, 0.6913], ["O", 0.3661, 0.0035, 0.9156], ["O", 0.1183, 0.452, 0.6875], ["O", 0.2424, 0.6023, 0.8113], ["Si", 0.317, 0.4644, 0.9499], ["O", 0.2695, 0.497, 0.7367], ["Tb", 0.1468, 0.9018, 0.8793], ["Tb", 0.0837, 0.9378, 0.8074], ["O", 0.6403, 0.1678, 0.9057], ["O", 0.9897, 0.1348, 0.7543], ["Si", 0.349, 0.9971, 0.9512], ["O", 0.715, 0.0254, 0.7708], ["Tb", 0.0844, 0.2072, 0.9171], ["Tb", 0.6273, 0.4873, 0.9329], ["O", 0.1511, 0.3484, 0.6405], ["Tb", 0.205, 0.6455, 0.9179], ["O", 0.9997, 0.5453, 0.9573], ["O", 0.832, 0.0653, 0.8568], ["Si", 0.9818, 0.1734, 0.8416], ["O", 0.4683, 0.2452, 0.7213], ["O", 0.1806, 0.328, 0.9635], ["O", 0.8359, 0.7642, 0.7988], ["O", 0.4789, 0.8224, 0.7544], ["O", 0.4654, 0.9877, 0.6389], ["O", 0.1861, 0.6724, 0.7211], ["O", 0.7076, 0.4109, 0.7011], ["O", 0.8387, 0.1716, 0.9638], ["Tb", 0.6373, 0.9673, 0.8886], ["Tb", 0.795, 0.632, 0.7261], ["Si", 0.3217, 0.9846, 0.6515], ["O", 0.4783, 0.2844, 0.9182], ["O", 0.1831, 0.1093, 0.8964], ["O", 0.6363, 0.6685, 0.7582], ["Tb", 0.9018, 0.2454, 0.7754], ["O", 0.9987, 0.07, 0.8189], ["Si", 0.5598, 0.9211, 0.7829], ["O", 0.5706, 0.5394, 0.8083], ["O", 0.4513, 0.1787, 0.8708], ["O", 0.2393, 0.8372, 0.9618], ["O", 0.8406, 0.1688, 0.643], ["O", 0.0021, 0.0142, 0.6426], ["Si", 0.1394, 0.5095, 0.7233], ["Tb", 0.1371, 0.4789, 0.8535], ["O", 0.6199, 0.1296, 0.7039], ["O", 0.9742, 0.8519, 0.8512], ["Tb", 0.7918, 0.8632, 0.8368], ["Tb", 0.3578, 0.3224, 0.8778], ["O", 0.5115, 0.8295, 0.6963], ["Si", 0.6218, 0.2611, 0.7189], ["O", 0.303, 0.6233, 0.6438], ["O", 0.7314, 0.2929, 0.805], ["O", 0.5475, 0.5435, 0.8945], ["O", 0.1836, 0.8533, 0.6385], ["O", 0.2964, 0.1015, 0.9632], ["O", 0.4613, 0.9792, 0.7943], ["Si", 0.9389, 0.6319, 0.9375], ["O", 0.2005, 0.7022, 0.8707], ["Tb", 0.65, 0.0142, 0.667], ["O", 0.4995, 0.4869, 0.641], ["Tb", 0.3024, 0.3015, 0.7322], ["O", 0.8267, 0.5158, 0.9154], ["O", 0.6226, 0.7743, 0.8669], ["O", 0.841, 0.0665, 0.9167], ["Tb", 0.6938, 0.875, 0.7294], ["O", 0.3309, 0.9901, 0.6852], ["O", 0.7001, 0.2863, 0.7501], ["Si", 0.6999, 0.6332, 0.786], ["O", 0.7506, 0.521, 0.774], ["O", 0.0457, 0.4197, 0.9058], ["O", 0.3064, 0.6027, 0.9592], ["O", 0.3593, 0.539, 0.8617], ["O", 0.1437, 0.0164, 0.7616], ["Tb", 0.8577, 0.512, 0.6632], ["O", 0.3822, 0.2883, 0.8305], ["Tb", 0.3518, 0.8063, 0.8344], ["Tb", 0.4939, 0.1373, 0.8279], ["O", 0.5268, 0.9903, 0.8541], ["O", 0.1054, 0.2594, 0.8655], ["O", 0.9266, 0.6901, 0.691], ["O", 0.3863, 0.4145, 0.6931], ["O", 0.3379, 0.1365, 0.6399], ["Tb", 0.8572, 0.8237, 0.6686], ["O", 0.6947, 0.3567, 0.9605], ["O", 0.0635, 0.7474, 0.9181], ["O", 0.2933, 0.4193, 0.9168], ["O", 0.1175, 0.1201, 0.7103], ["O", 0.4675, 0.4921, 0.9629], ["Tb", 0.833, 0.3234, 0.9291], ["O", 0.9777, 0.0367, 0.959], ["O", 0.8445, 0.673, 0.9584], ["O", 0.9989, 0.4076, 0.7404], ["O", 0.5028, 0.0366, 0.9627], ["O", 0.5142, 0.2947, 0.7855], ["Si", 0.0352, 0.0294, 0.74], ["Tb", 0.012, 0.169, 0.6724], ["Si", 0.1546, 0.4882, 0.6533], ["O", 0.5514, 0.8057, 0.8061], ["Si", 0.6798, 0.3501, 0.7797], ["O", 0.8294, 0.6609, 0.6382], ["Tb", 0.4831, 0.3159, 0.6689], ["Si", 0.4904, 0.1603, 0.903], ["O", 0.6664, 0.3422, 0.6418], ["Tb", 0.381, 0.6072, 0.7788], ["Si", 0.4426, 0.3757, 0.8022]]}, "definitions": "The barrier for holes is the channel's valence edge less the insulator's, and that for electrons is the insulator's conduction edge less the channel's. By our own rule, the glass's valence edge passes over one filled level for every 20 anions, which in oxides usually puts it 0.2 to 0.7 eV under the highest, and with nitrogen can put it further. Its conduction edge passes over up to as many empty levels that are spread over fewer than ten atoms.", "run_times": ["r²SCAN and HSE06 on the channel's crystal in our DFT code (4 atoms): 11 s on 16 vCPUs (Intel Xeon).", "melt, quench and vibrations of the glass with PET-MAD, 6 runs (108 atoms): 1,714 to 2,424 s each on 4 vCPUs (AMD EPYC).", "r²SCAN relaxation of the glass in our DFT code, 6 runs (108 atoms): 284 to 584 s each on 16 vCPUs (Intel Xeon).", "levels of the glass in our DFT code, once with HSE06 and twice with dielectric-dependent PBE0, 6 runs (108 atoms): 328 to 396 s each on 16 vCPUs (Intel Xeon).", "melt and quench of the insulator on the channel with PET-MAD, 10 runs (285 atoms): 568 to 1,985 s each on 16 vCPUs (AMD EPYC, Intel Xeon).", "r²SCAN relaxation of the stack in our DFT code, 10 runs (375 atoms): 320 to 768 s each on 16 vCPUs (AMD EPYC, Intel Xeon)."]}